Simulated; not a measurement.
{"material": "amorphous SiO₂/largely crystalline HfO₂ with an oxide layer of 75% Ce and 25% Sr", "family": "dipole layers between amorphous silica and largely crystalline hafnia", "design": {"dopant": "Sr", "codopant": "Ce", "share": 75}, "added_cations_1e14_per_cm2": {"Ce": 5.44, "Sr": 1.81}, "method": "Learned potentials made this structure. NEP89 quenched the two films, and PET-MAD relaxed them, and then, with every mass set to 25 u, melted the middle of the stack at 5000 K, held it at 3200 K for 4.5 ps, cooled it to 1400 K in 9 ps and then to 100 K, and relaxed it. r²SCAN at 500 eV (PAW, Γ point, dipole correction) then relaxed it for up to 12 steps, towards 0.12 eV/Å. Atoms tagged 0 stayed where the potentials put them, and those tagged 2 moved as one body. The undoped stacks' and crystalline oxides' values were calculated beforehand in the DFT code, with the same PAW files. A threshold shift is the vacuum step of a blank, which is the same stack with a layer of HfO₂, less this stack's.", "check_against_measurements": "This method missed its check: for six elements, differences between mean shifts were 0.32 V off, where 0.25 was allowed and predicting no change gives 0.44. That supports a large change's direction, and not its size. The other quantities are unchecked. No measured shift was compared for Ce. Measured with Sr alone, in other stacks: the most negative of five caps of unknown dose (Kirsch et al., Applied Physics Letters, 2008), whose shifts were 0.25 to 0.6 V in size (Sivasubramani et al., VLSI Symposium 2007).", "limits": "There is no silicon channel, gate metal or fixed charge, and the layer was put at the interface by hand. The potentials have no explicit long-range electrostatics. PET-MAD's energies favour large dipoles more than r²SCAN's do, so it probably exaggerates differences between layers. The slab's free faces can set its gap. The melt's height is fixed by an assumed volume for each oxide, which the added thickness mostly repeats.", "note": "This is one small glass. Its step scatters from glass to glass by 0.6 to 1.2 V, depending on the layer, so only the mean of many is a prediction. A state's shares are as the DFT code divides it among the atoms, and another division would give other shares.", "zero_of_the_shifts": "The blank only adds HfO₂ to HfO₂, which should shift nothing, yet its vacuum step lies 0.26 ± 0.05 V from that of the stack with no layer, for an unknown cause. So the zero of these shifts is unsure by about that much, and those from the blank were mostly more negative than the measured ones.", "threshold_shift_of_all_cells_V": {"mean": -0.599, "standard_error": 0.063, "cells": 122, "mean_from_the_stack_with_no_layer": -0.347}, "r2SCAN": {"vacuum_step_hafnia_less_silica_eV": -0.786, "slab_gap_eV": 1.164, "highest_filled_state_shares": {"O": 0.94, "Si": 0.0, "Hf": 0.04, "Ce": 0.02, "Sr": 0.0}, "lowest_empty_state_shares": {"O": 0.03, "Si": 0.0, "Hf": 0.0, "Ce": 0.96, "Sr": 0.0}, "threshold_shift_V": -0.832, "largest_force_left_eV_per_angstrom": 0.057, "dopants": {"Ce": {"effective_coordination_number": 4.92, "oxygen_bond_angstrom": 2.225, "share_of_its_oxygens_on_Si": 0.61, "share_of_its_oxygens_on_Hf": 0.46}, "Sr": {"effective_coordination_number": 6.28, "oxygen_bond_angstrom": 2.628, "share_of_its_oxygens_on_Si": 0.69, "share_of_its_oxygens_on_Hf": 0.54}}, "Si_O_Si_bridges": 39, "oxygens_on_one_Si": 19, "O_O_bonds": 0}, "structure_from_the_learned_potentials": {"cell_angstrom": [10.5, 10.5, 30.0], "elements": "O O O O O O Si Si O Si Si O Si Si O O O Si O O O O O Si O Si O O O O O O Si O O Si Si Si O Si O O O O Si O O O Si O O Si Si Si O Si O O O Si O Si O O O Si O O O Si O O O Hf O Hf O O Hf O O O O O Hf Hf O O O O O O Hf O Hf O O O O Hf O O O O O O Hf Hf Hf Hf O O Hf O O O Hf Hf O O O Hf O O O Hf Hf Hf O Hf O O O Hf Hf O O Hf O O O O O Hf O Ce O Sr O O O O Ce Ce Sr Ce O Ce O O O O O O O Ce", "tags": "0100101101011100000011111000011001011101100101010000111000100011111111112112211222121222121121121111222111121211222221222121222221211211121121111111111111111111111111", "positions_angstrom": [[6.141, 8.973, 7.654], [5.616, 4.302, 15.364], [9.391, 1.949, 9.414], [10.166, 5.298, 6.608], [2.318, 5.364, 10.225], [6.963, 2.756, 8.767], [8.339, 3.206, 9.531], [0.261, 1.703, 14.058], [1.742, 6.793, 5.836], [3.99, 9.537, 11.034], [8.683, 5.002, 7.214], [8.667, 0.602, 11.462], [6.286, 5.598, 16.006], [1.466, 0.16, 17.133], [5.403, 3.307, 6.809], [3.148, 7.397, 8.013], [1.824, 9.548, 8.337], [3.17, 6.574, 6.608], [3.683, 3.306, 8.787], [4.172, 9.455, 9.404], [3.223, 7.283, 14.615], [8.27, 0.77, 19.017], [1.889, 6.465, 12.582], [3.156, 3.994, 10.232], [2.811, 8.608, 11.676], [0.199, 6.823, 6.358], [8.494, 9.266, 6.93], [4.538, 7.1, 5.88], [6.724, 8.22, 5.359], [4.045, 2.165, 13.324], [6.708, 6.293, 10.538], [7.877, 6.436, 6.993], [0.592, 8.653, 8.924], [2.486, 2.91, 11.204], [10.077, 9.801, 9.408], [9.026, 0.433, 9.876], [2.398, 6.963, 11.044], [8.275, 7.47, 14.543], [7.638, 0.006, 9.168], [4.195, 8.02, 15.69], [5.417, 6.995, 16.03], [3.407, 5.007, 6.86], [8.854, 4.558, 8.788], [8.688, 7.106, 13.03], [5.357, 8.448, 6.297], [3.461, 8.39, 17.066], [4.016, 9.436, 6.639], [1.582, 1.27, 13.086], [8.147, 7.855, 6.148], [7.968, 3.675, 6.529], [6.979, 1.038, 6.821], [7.304, 10.127, 7.642], [2.899, 1.741, 12.238], [5.215, 5.817, 10.219], [8.079, 3.28, 11.136], [4.506, 4.257, 7.776], [0.11, 7.644, 7.76], [5.345, 5.358, 8.689], [7.153, 8.648, 14.176], [3.329, 9.028, 8.088], [9.567, 7.525, 5.38], [6.842, 2.643, 7.157], [5.853, 5.999, 13.068], [9.627, 2.39, 13.117], [5.437, 9.388, 11.785], [8.33, 2.052, 12.231], [4.649, 4.405, 10.95], [10.272, 0.243, 14.572], [4.138, 6.929, 10.691], [2.262, 6.022, 14.143], [1.159, 7.673, 10.122], [3.457, 0.537, 11.359], [10.355, 3.58, 24.639], [6.547, 1.074, 17.519], [1.583, 8.112, 18.931], [10.354, 10.27, 23.114], [5.104, 9.152, 22.826], [10.117, 7.768, 20.67], [4.877, 6.279, 20.465], [5.103, 6.43, 22.627], [5.104, 3.9, 22.817], [6.852, 3.581, 24.637], [3.115, 5.21, 21.02], [8.604, 9.155, 22.821], [5.084, 1.138, 20.426], [6.854, 5.019, 23.107], [10.356, 6.386, 24.579], [10.352, 1.137, 24.591], [6.787, 5.368, 20.795], [1.603, 9.15, 22.822], [0.008, 5.244, 21.066], [9.24, 6.209, 18.357], [1.603, 7.678, 24.211], [3.378, 2.337, 20.508], [2.725, 3.939, 19.346], [8.605, 3.905, 22.825], [5.244, 1.368, 15.961], [3.394, 10.343, 20.925], [3.355, 7.681, 20.649], [8.871, 9.362, 20.123], [5.112, 1.179, 22.63], [8.604, 6.432, 22.624], [3.351, 8.826, 24.641], [7.098, 10.461, 21.046], [1.1, 6.131, 15.291], [0.8, 2.762, 15.139], [9.255, 10.102, 16.349], [1.604, 2.431, 24.216], [8.813, 6.01, 20.36], [5.103, 7.679, 24.214], [8.618, 3.765, 19.769], [6.586, 2.57, 20.789], [10.356, 5.017, 23.108], [3.354, 6.383, 24.583], [1.608, 6.427, 22.625], [10.352, 8.827, 24.638], [3.354, 10.264, 23.113], [3.622, 8.943, 19.04], [6.853, 6.387, 24.582], [6.854, 8.828, 24.64], [8.605, 1.185, 22.63], [1.711, 1.088, 20.428], [1.606, 3.898, 22.821], [7.627, 7.78, 20.022], [3.355, 3.578, 24.638], [3.355, 5.016, 23.108], [8.603, 7.682, 24.209], [5.105, 2.433, 24.212], [3.356, 1.136, 24.582], [8.412, 1.909, 20.633], [1.6, 1.178, 22.633], [2.456, 0.715, 15.991], [5.185, 10.302, 18.891], [6.854, 10.27, 23.115], [6.561, 3.86, 19.008], [5.211, 7.557, 18.956], [9.256, 8.956, 18.192], [8.604, 2.432, 24.216], [7.87, 0.915, 15.7], [10.283, 0.234, 20.923], [6.858, 1.138, 24.59], [1.011, 2.703, 19.578], [4.67, 4.746, 19.172], [1.463, 6.767, 20.528], [4.526, 9.361, 14.841], [3.083, 2.758, 15.57], [5.328, 2.257, 18.69], [1.823, 9.33, 13.988], [2.19, 0.139, 18.605], [9.272, 8.121, 15.63], [2.682, 3.496, 17.374], [7.677, 6.148, 15.326], [6.143, 0.237, 14.457], [7.212, 7.701, 17.885], [9.966, 3.323, 17.57], [6.839, 7.74, 12.051], [3.121, 4.641, 14.115], [0.562, 7.163, 17.322], [0.034, 0.931, 17.29], [6.688, 5.425, 17.57], [7.491, 2.853, 17.538], [1.519, 5.551, 18.858], [6.95, 2.019, 13.064], [7.024, 9.545, 16.918], [0.913, 9.241, 16.504], [5.449, 4.06, 13.198]]}, "structure_after_r2SCAN": {"cell_angstrom": [10.5, 10.5, 30.0], "elements": "O O O O O O Si Si O Si Si O Si Si O O O Si O O O O O Si O Si O O O O O O Si O O Si Si Si O Si O O O O Si O O O Si O O Si Si Si O Si O O O Si O Si O O O Si O O O Si O O O Hf O Hf O O Hf O O O O O Hf Hf O O O O O O Hf O Hf O O O O Hf O O O O O O Hf Hf Hf Hf O O Hf O O O Hf Hf O O O Hf O O O Hf Hf Hf O Hf O O O Hf Hf O O Hf O O O O O Hf O Ce O Sr O O O O Ce Ce Sr Ce O Ce O O O O O O O Ce", "tags": "0100101101011100000011111000011001011101100101010000111000100011111111112112211222121222121121121111222111121211222221222121222221211211121121111111111111111111111111", "positions_angstrom": [[6.141, 8.973, 7.654], [5.793, 4.345, 15.289], [9.391, 1.949, 9.414], [10.166, 5.298, 6.608], [2.34, 5.38, 10.206], [6.963, 2.756, 8.767], [8.346, 3.208, 9.52], [0.384, 1.722, 13.97], [1.742, 6.793, 5.836], [4.064, 9.52, 11.028], [8.683, 5.002, 7.214], [8.676, 0.631, 11.464], [6.494, 5.637, 15.914], [1.642, 0.18, 17.038], [5.403, 3.307, 6.809], [3.148, 7.397, 8.013], [1.824, 9.548, 8.337], [3.17, 6.574, 6.608], [3.683, 3.306, 8.787], [4.172, 9.455, 9.404], [3.382, 7.28, 14.545], [8.46, 0.826, 18.877], [1.97, 6.463, 12.561], [3.182, 4.017, 10.22], [2.852, 8.632, 11.659], [0.199, 6.823, 6.358], [8.494, 9.266, 6.93], [4.538, 7.1, 5.88], [6.724, 8.22, 5.359], [4.129, 2.192, 13.274], [6.737, 6.315, 10.476], [7.877, 6.436, 6.993], [0.592, 8.653, 8.924], [2.539, 2.914, 11.183], [10.077, 9.801, 9.408], [9.028, 0.438, 9.875], [2.43, 6.982, 11.025], [8.482, 7.48, 14.443], [7.638, 0.006, 9.168], [4.365, 8.026, 15.602], [5.62, 7.031, 15.919], [3.407, 5.007, 6.86], [8.854, 4.558, 8.788], [8.888, 7.112, 12.928], [5.357, 8.448, 6.297], [3.644, 8.389, 16.981], [4.016, 9.436, 6.639], [1.666, 1.243, 12.982], [8.147, 7.855, 6.148], [7.968, 3.675, 6.529], [6.979, 1.038, 6.821], [7.304, 10.127, 7.642], [2.995, 1.742, 12.187], [5.233, 5.85, 10.206], [8.127, 3.324, 11.121], [4.506, 4.257, 7.776], [0.11, 7.644, 7.76], [5.345, 5.358, 8.689], [7.34, 8.638, 14.077], [3.329, 9.028, 8.088], [9.567, 7.525, 5.38], [6.842, 2.643, 7.157], [5.992, 6.03, 12.999], [9.731, 2.434, 13.057], [5.524, 9.342, 11.748], [8.405, 2.108, 12.212], [4.676, 4.44, 10.945], [10.397, 0.262, 14.479], [4.151, 6.954, 10.654], [2.411, 6.022, 14.093], [1.167, 7.685, 10.126], [3.609, 0.548, 11.341], [10.588, 3.613, 24.522], [6.763, 1.134, 17.4], [1.794, 8.176, 18.851], [10.586, 10.304, 22.997], [5.336, 9.185, 22.71], [10.333, 7.804, 20.553], [5.1, 6.306, 20.354], [5.336, 6.463, 22.51], [5.337, 3.934, 22.7], [7.084, 3.614, 24.52], [3.334, 5.244, 20.904], [8.836, 9.189, 22.704], [5.323, 1.166, 20.312], [7.086, 5.052, 22.99], [10.589, 6.42, 24.462], [10.584, 1.17, 24.474], [7.007, 5.401, 20.662], [1.835, 9.184, 22.705], [0.241, 5.28, 20.942], [9.447, 6.241, 18.255], [1.835, 7.711, 24.094], [3.605, 2.365, 20.38], [2.936, 3.975, 19.268], [8.837, 3.938, 22.708], [5.413, 1.405, 15.841], [3.623, 10.372, 20.796], [3.584, 7.712, 20.548], [9.077, 9.398, 20.028], [5.344, 1.212, 22.513], [8.836, 6.466, 22.508], [3.583, 8.86, 24.524], [7.33, 10.492, 20.924], [1.278, 6.096, 15.259], [0.975, 2.773, 15.03], [9.429, 10.123, 16.263], [1.836, 2.464, 24.099], [9.033, 6.031, 20.259], [5.336, 7.713, 24.097], [8.839, 3.798, 19.65], [6.818, 2.601, 20.671], [10.588, 5.05, 22.991], [3.587, 6.417, 24.466], [1.841, 6.461, 22.508], [10.584, 8.861, 24.521], [3.586, 10.298, 22.996], [3.838, 8.982, 18.957], [7.085, 6.42, 24.465], [7.086, 8.862, 24.523], [8.837, 1.218, 22.513], [1.935, 1.124, 20.323], [1.838, 3.931, 22.704], [7.839, 7.81, 19.922], [3.587, 3.611, 24.521], [3.587, 5.05, 22.991], [8.835, 7.716, 24.092], [5.338, 2.466, 24.095], [3.589, 1.169, 24.465], [8.647, 1.94, 20.516], [1.832, 1.211, 22.516], [2.618, 0.709, 15.867], [5.404, 10.334, 18.766], [7.086, 10.304, 22.998], [6.776, 3.887, 18.899], [5.433, 7.598, 18.856], [9.437, 8.98, 18.088], [8.837, 2.466, 24.099], [8.036, 0.937, 15.564], [10.497, 0.272, 20.796], [7.091, 1.171, 24.473], [1.219, 2.741, 19.5], [4.883, 4.782, 19.052], [1.682, 6.817, 20.438], [4.691, 9.366, 14.755], [3.252, 2.745, 15.513], [5.552, 2.293, 18.577], [1.924, 9.33, 13.953], [2.396, 0.179, 18.489], [9.487, 8.15, 15.503], [2.847, 3.506, 17.305], [7.878, 6.156, 15.207], [6.302, 0.246, 14.357], [7.399, 7.747, 17.805], [10.19, 3.374, 17.497], [7.01, 7.75, 11.986], [3.305, 4.658, 14.035], [0.767, 7.181, 17.27], [0.219, 0.964, 17.18], [6.895, 5.484, 17.473], [7.692, 2.919, 17.39], [1.743, 5.612, 18.748], [7.024, 2.097, 13.041], [7.235, 9.596, 16.794], [1.084, 9.263, 16.422], [5.53, 4.101, 13.154]]}, "run_times": ["melt and quench of 2 cells with the learned potential PET-MAD, 64 runs (166 atoms): 2,033 to 5,588 s each on 4 vCPUs (AMD EPYC, Intel Xeon).", "r²SCAN relaxation, 128 runs (166 atoms): 487 to 14,001 s each on 16 vCPUs (AMD EPYC, Intel Xeon).", "HSE06 single point, 4 runs (166 atoms): 531 to 1,068 s each on 16 vCPUs (AMD EPYC, Intel Xeon)."]}